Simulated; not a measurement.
{"formula": "K2U2TiSe6", "space_group": "C2/m", "property": "orbital make-up of the electronic states", "method": {"name": "r²SCAN+rVV10, with Löwdin's projections of the states", "program": "our DFT code", "known_error": "In our tests on 61 crystals, our DFT code and VASP agreed within 0.05 eV on a centre and 1 point on a share nine times in ten, but another choice of orbitals often changes a share by 10 to 60% of itself, and typically moves a centre by 0.1 eV, or by 0.3 for an early metal's d and 0.7 for a metal's p."}, "notes": ["Our DFT code projects the states on free atoms' orbitals, made orthogonal by Löwdin's method, and our own script averages over energy, so counts and shares are approximate.", "A shell's centre is the mean energy of the middle 80% of its filled states, over all its element's atoms, and its marks are the means around their 10% and 90% points. Its count includes its share of the bonds, so a formally empty shell has one too.", "Energies are from the Fermi level, and states are counted down to −12 eV, or −17 for K 3p, U 6d, Ti 3d and Se 4p. A shell may have gaps between its marks, so its centre is a mean and needn't be a level. Weight in a distant band can pull a mark far out, and the centre too.", "In reality the 5f states of U are much changed by spin–orbit coupling and by correlation, which are left out, so their figures are only a rough guide.", "Densities of states are of both spins, and are converged to about 5%, except beside narrow peaks and in dips. Those at the Fermi level are averaged over about 0.1 eV, so beside a steep edge they take in its tail.", "The empty d shell of K isn't projected on, though those of Ca, Sr and Ba are. So the other atoms' figures take in part of that weight, and can read up to about a fifth higher than they would beside one of those three.", "The rest of the states lies in shells that aren't named, such as most elements' outer s, or in no orbital, as between the atoms. Most metals' empty p shells aren't projected on, so their neighbours' counts and shares take in part of that weight.", "The d shell of U is wide enough to take in part of the neighbours' states, so its weight in the filled states and at the Fermi level can be too high.", "These states are calculated without spin–orbit coupling, which would split Se 4p.", "The remaining notes are on the crystal's structure and ground state.", "A partly filled 5f shell has several states in r²SCAN, and a calculation can end in one that is up to 0.1 eV per atom above the lowest, with another gap and another ranking of the magnetic orders.", "The ground state's moments on uranium are the spins alone, without the orbital moments that spin–orbit coupling brings. The real moments on uranium, and their order, may be quite different, or they may vanish.", "r²SCAN puts the filled 5f levels of uranium too high and the empty ones too low, which can close a gap, and then makes its magnetic order unreliable.", "Without a U, r²SCAN+rVV10 can turn an insulating sulfide or selenide with moments into a metal, as r²SCAN did GaV₄S₈ in our tests, though most such metals had no gap in HSE06 either.", "r²SCAN+rVV10 can give a metal moments that are too large, or that the real one lacks, and can choose the wrong order."], "caution": "The crystal's structure or ground state is in some doubt; see the notes after the results.", "values": {"filled_shells": {"K 3p": {"electrons_per_atom": 6.0, "centre_eV": -14.78, "lower_mark_eV": -14.9, "upper_mark_eV": -14.6}, "U 6d": {"electrons_per_atom": 2.3, "centre_eV": null, "lower_mark_eV": null, "upper_mark_eV": -2.2}, "U 5f": {"electrons_per_atom": 2.9, "centre_eV": -0.93, "lower_mark_eV": -2.7, "upper_mark_eV": -0.3}, "Ti 3d": {"electrons_per_atom": 2.6, "centre_eV": -2.12, "lower_mark_eV": -5.1, "upper_mark_eV": -0.2}, "Se 4p": {"electrons_per_atom": 4.6, "centre_eV": -3.19, "lower_mark_eV": -4.4, "upper_mark_eV": -2.2}}, "states_at_the_fermi_level_per_eV_per_atom": 0.23, "mean_states_per_eV_per_atom_in_ranges_from_the_fermi_level": {"−1.5 to 0 eV": 0.36, "−0.3 to 0 eV": 0.41, "0 to 0.3 eV": 0.27, "0 to 1.5 eV": 0.81}, "shares_at_the_fermi_level_percent": {"U 5f": 49, "Ti 3d": 29, "Se 4p": 11, "U 6d": 9, "the rest": 3}, "states_at_the_fermi_level_per_eV_per_atom_of_its_element": {"U 6d": 0.11, "U 5f": 0.63, "Ti 3d": 0.73, "Se 4p": 0.047}}, "structure": {"cell": {"a": 7.069, "b": 12.091, "c": 8.061, "beta": 107.34}, "sites": [["K", "4g", 0, 0.1706, 0], ["U", "4h", 0, 0.3332, 0.5], ["Ti", "2c", 0, 0, 0.5], ["Se", "4i", 0.2457, 0, 0.3007], ["Se", "8j", 0.228, 0.1576, 0.7016]], "relaxed_in": "r²SCAN+rVV10", "starting_structure": "a calculated one from the Alexandria database"}, "ground_state": {"method": "r²SCAN+rVV10", "program": "our DFT code", "energy_above_hull_meV_per_atom": 33, "magnetic_order": "ferromagnetic", "kind_of_order_is_decided_in_this_method": false}, "notes_on_the_results": {"notes": ["Part of U 6d lies far down, among the s bands, which pull its lower mark down to −13.2 eV, and can pull its centre too, which comes out at −4.78 eV, so neither is given as a value.", "Within 1.5 eV of the Fermi level the density of states, per eV and atom and averaged over about 0.1 eV, is highest (1.96) at the upper end of that range. Unaveraged, it is under 0.002, as in a gap or a very light band, from about −1.72 to −0.87 eV.", "The remaining notes are on the crystal's structure and ground state.", "The magnetic order is undecided, since the lowest states are too close to rank with confidence."]}, "run_times": {"this_property": ["Our DFT code, r²SCAN+rVV10 single point with density of states (11 atoms, 180 k-points, 1,089-point k-mesh for the density of states, spin-polarised): 5.5 min on 16 vCPUs (Intel Xeon)."]}}